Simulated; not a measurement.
{"material": "amorphous SiO₂/largely crystalline HfO₂ with an oxide layer of 75% Yb and 25% Sr", "family": "dipole layers between amorphous silica and largely crystalline hafnia", "design": {"dopant": "Yb", "codopant": "Sr", "share": 25}, "added_cations_1e14_per_cm2": {"Sr": 1.81, "Yb": 5.44}, "method": "Learned potentials made this structure. NEP89 quenched the two films, and PET-MAD relaxed them, and then, with every mass set to 25 u, melted the middle of the stack at 5000 K, held it at 3200 K for 4.5 ps, cooled it to 1400 K in 9 ps and then to 100 K, and relaxed it. r²SCAN in VASP at 420 eV (PAW, Γ point, dipole correction) then relaxed it for up to 12 steps, towards 0.12 eV/Å. Atoms tagged 0 stayed where the potentials put them, and those tagged 2 moved as one body. A threshold shift is the vacuum step of a blank, which is the same stack with a layer of HfO₂, less this stack's. The learned potential is poor for open 4f shells, so it melted Lu in place of Yb, and only the DFT relaxation tells the two apart. There Yb is trivalent, with its 4f electrons held in the core, so their levels are left out of the gap. Our DFT code has no PAW file of Eu, Gd or Yb with 4f in the core, so VASP calculated these cells. The undoped ones are our DFT code's.", "check_against_measurements": "This method missed its check: for six elements, differences between mean shifts were 0.32 V off, where 0.25 was allowed and predicting no change gives 0.44. That supports a large change's direction, and not its size. The other quantities are unchecked. Measured with Sr alone, in other stacks: the most negative of five caps of unknown dose (Kirsch et al., Applied Physics Letters, 2008), whose shifts were 0.25 to 0.6 V in size (Sivasubramani et al., VLSI Symposium 2007). No measured shift was compared for Yb.", "limits": "There is no silicon channel, gate metal or fixed charge, and the layer was put at the interface by hand. The potentials have no explicit long-range electrostatics. PET-MAD's energies favour large dipoles more than r²SCAN's do, so it probably exaggerates differences between layers. The slab's free faces can set its gap. The melt's height is fixed by an assumed volume for each oxide, which the added thickness mostly repeats.", "note": "This is one small glass. Its step scatters from glass to glass by 0.6 to 1.2 V, depending on the layer, so only the mean of many is a prediction. A state's shares are of its weight inside VASP's PAW spheres, and another division would give other shares.", "zero_of_the_shifts": "The blank only adds HfO₂ to HfO₂, which should shift nothing, yet its vacuum step lies 0.26 ± 0.05 V from that of the stack with no layer, for an unknown cause. So the zero of these shifts is unsure by about that much, and those from the blank were mostly more negative than the measured ones.", "threshold_shift_of_all_cells_V": {"mean": -0.468, "standard_error": 0.078, "cells": 127, "mean_from_the_stack_with_no_layer": -0.205}, "r2SCAN": {"vacuum_step_hafnia_less_silica_eV": -1.369, "slab_gap_eV": 2.821, "highest_filled_state_shares": {"O": 0.98, "Si": 0.01, "Hf": 0.0, "Yb": 0.0, "Sr": 0.01}, "lowest_empty_state_shares": {"O": 0.14, "Si": 0.0, "Hf": 0.84, "Yb": 0.01, "Sr": 0.0}, "threshold_shift_V": -0.461, "largest_force_left_eV_per_angstrom": 0.255, "dopants": {"Sr": {"effective_coordination_number": 5.76, "oxygen_bond_angstrom": 2.566, "share_of_its_oxygens_on_Si": 0.75, "share_of_its_oxygens_on_Hf": 0.25}, "Yb": {"effective_coordination_number": 5.27, "oxygen_bond_angstrom": 2.21, "share_of_its_oxygens_on_Si": 0.41, "share_of_its_oxygens_on_Hf": 0.7}}, "Si_O_Si_bridges": 42, "oxygens_on_one_Si": 12, "O_O_bonds": 0}, "structure_from_the_learned_potentials": {"cell_angstrom": [10.5, 10.5, 29.0], "elements": "O O Si O O Si O O O O Si Si O Si O O Si Si Si O Si O O O Si Si O O O O Si Si O O O O Si O O O O O Si O Si Si O Si O O O O Si O O O O O O O O Si O Si Si Si O O Si O O O O O Hf O O O O O O Hf Hf Hf Hf O Hf Hf O O O O O O O Hf O Hf O O O O O O Hf O Hf Hf O O Hf O Hf O O O O O Hf Hf Hf O O Hf O O O Hf O O O Hf Hf O O Hf O O O O Hf Hf O O O Yb Sr Yb O Sr Yb O O O O Yb Yb O Yb O O O O", "tags": "1001110011011110011100101001010001101000000101000011000101100111111101012112212121111221111122222121122112221122212211111111222211122122121122221111111111111111111", "positions_angstrom": [[8.47, 7.537, 11.565], [4.109, 6.675, 7.41], [1.584, 4.051, 7.934], [9.073, 2.067, 11.906], [5.929, 5.902, 12.278], [10.166, 5.15, 13.36], [2.352, 7.379, 5.657], [8.678, 5.124, 7.551], [3.272, 2.126, 9.893], [8.836, 3.507, 9.696], [1.629, 8.667, 6.378], [8.974, 8.857, 10.869], [0.457, 0.72, 13.35], [1.381, 8.818, 9.552], [4.796, 8.646, 12.377], [1.655, 8.47, 8.004], [7.398, 9.168, 8.467], [1.668, 10.132, 13.537], [6.694, 0.974, 14.218], [2.167, 3.345, 11.951], [3.836, 0.393, 6.235], [2.869, 3.189, 7.466], [1.394, 8.637, 12.955], [0.127, 3.354, 7.769], [1.733, 7.227, 12.17], [7.943, 5.652, 6.187], [7.91, 9.407, 5.367], [10.337, 8.796, 9.961], [6.96, 10.434, 7.546], [2.065, 7.704, 10.597], [5.672, 6.67, 7.83], [6.789, 10.482, 5.926], [5.194, 10.15, 5.685], [2.131, 10.255, 9.702], [3.151, 0.163, 12.995], [5.534, 3.272, 6.592], [9.399, 0.778, 12.81], [0.074, 8.82, 5.89], [6.182, 8.06, 8.526], [6.534, 6.389, 6.499], [7.602, 4.289, 5.314], [2.514, 9.981, 5.984], [3.943, 3.288, 6.236], [4.531, 0.004, 10.557], [9.007, 8.393, 6.092], [4.582, 10.218, 12.178], [3.984, 0.674, 7.841], [2.973, 6.073, 6.404], [8.116, 2.613, 7.217], [3.692, 1.853, 5.482], [9.024, 4.613, 12.263], [1.929, 4.344, 9.513], [9.042, 3.619, 8.065], [3.614, 4.779, 5.582], [7.008, 1.477, 5.281], [3.044, 6.453, 12.698], [8.846, 6.849, 5.54], [0.59, 6.125, 12.393], [5.75, 4.214, 17.238], [8.65, 8.45, 7.691], [5.913, 5.393, 8.798], [3.496, 0.63, 9.425], [4.805, 3.802, 13.234], [8.452, 3.435, 11.27], [2.888, 3.538, 10.562], [5.527, 4.344, 11.907], [9.278, 9.933, 12.005], [4.309, 4.379, 10.797], [7.038, 2.917, 6.051], [7.82, 9.559, 9.945], [1.665, 5.462, 7.156], [5.753, 0.622, 12.907], [0.427, 6.03, 23.712], [6.698, 2.983, 19.557], [2.047, 4.017, 19.542], [8.067, 7.772, 21.704], [5.347, 0.776, 21.899], [0.481, 4.028, 14.199], [8.112, 2.52, 23.658], [1.652, 2.019, 19.316], [0.422, 2.53, 23.717], [5.905, 8.794, 16.323], [10.472, 0.837, 19.593], [7.209, 5.734, 16.981], [10.381, 6.037, 18.203], [0.42, 9.533, 23.719], [6.819, 4.271, 23.285], [2.184, 8.1, 19.692], [8.295, 0.681, 14.02], [3.416, 4.386, 18.218], [1.299, 6.554, 16.448], [6.971, 9.141, 18.086], [8.067, 4.269, 21.7], [8.111, 9.516, 23.664], [5.346, 4.276, 21.895], [1.569, 7.782, 23.29], [0.097, 0.778, 21.901], [5.296, 3.829, 15.274], [2.817, 7.787, 21.703], [6.67, 5.362, 15.066], [6.655, 2.477, 14.75], [8.067, 0.768, 21.705], [5.346, 7.779, 21.897], [8.644, 7.082, 17.521], [3.314, 0.741, 19.466], [0.095, 7.781, 21.903], [4.231, 2.527, 22.184], [6.818, 7.772, 23.288], [0.669, 4.166, 18.087], [0.395, 8.12, 18.429], [1.567, 0.781, 23.293], [8.116, 6.016, 23.658], [9.482, 2.525, 22.187], [8.692, 4.443, 17.564], [5.67, 2.524, 23.712], [2.863, 9.532, 23.663], [9.705, 0.67, 17.807], [4.022, 2.657, 20.061], [9.021, 9.141, 18.006], [1.268, 8.507, 16.533], [8.299, 4.077, 19.59], [3.866, 5.452, 15.181], [1.632, 6.116, 19.478], [5.234, 4.242, 19.253], [2.818, 4.279, 21.699], [2.868, 6.031, 23.654], [2.865, 2.534, 23.661], [9.484, 6.025, 22.186], [1.622, 10.042, 19.648], [6.848, 5.631, 19.209], [4.441, 6.116, 20.056], [9.48, 9.528, 22.19], [6.816, 0.771, 23.29], [9.404, 9.647, 20.0], [5.674, 6.025, 23.709], [4.235, 6.028, 22.181], [9.946, 9.057, 16.223], [0.096, 4.276, 21.901], [9.479, 5.777, 19.992], [3.776, 0.577, 17.6], [1.572, 4.278, 23.288], [4.23, 9.528, 22.188], [5.669, 9.524, 23.716], [2.818, 0.785, 21.706], [4.094, 8.485, 15.521], [5.961, 7.629, 19.602], [4.599, 6.909, 10.448], [7.72, 6.702, 13.325], [6.831, 3.492, 11.452], [10.091, 2.791, 16.36], [3.742, 0.631, 15.573], [6.69, 7.955, 14.764], [3.527, 2.684, 15.218], [1.883, 10.052, 15.157], [9.354, 6.064, 14.382], [4.668, 7.116, 13.95], [2.604, 4.134, 13.781], [5.547, 7.029, 17.412], [3.409, 6.212, 17.109], [4.152, 9.343, 20.055], [9.558, 2.573, 20.101], [5.937, 0.153, 15.432], [2.922, 8.181, 17.884]]}, "structure_after_r2SCAN": {"cell_angstrom": [10.5, 10.5, 29.0], "elements": "O O Si O O Si O O O O Si Si O Si O O Si Si Si O Si O O O Si Si O O O O Si Si O O O O Si O O O O O Si O Si Si O Si O O O O Si O O O O O O O O Si O Si Si Si O O Si O O O O O Hf O O O O O O Hf Hf Hf Hf O Hf Hf O O O O O O O Hf O Hf O O O O O O Hf O Hf Hf O O Hf O Hf O O O O O Hf Hf Hf O O Hf O O O Hf O O O Hf Hf O O Hf O O O O Hf Hf O O O Yb Sr Yb O Sr Yb O O O O Yb Yb O Yb O O O O", "tags": "1001110011011110011100101001010001101000000101000011000101100111111101012112212121111221111122222121122112221122212211111111222211122122121122221111111111111111111", "positions_angstrom": [[8.679, 7.453, 11.368], [4.109, 6.675, 7.41], [1.584, 4.051, 7.934], [9.094, 2.017, 11.772], [6.0, 5.959, 12.061], [10.15, 5.093, 13.363], [2.352, 7.379, 5.657], [8.678, 5.124, 7.551], [3.239, 2.108, 9.897], [8.852, 3.52, 9.67], [1.629, 8.667, 6.378], [9.017, 8.891, 10.824], [0.582, 0.709, 13.033], [1.41, 8.844, 9.546], [4.988, 8.637, 12.241], [1.655, 8.47, 8.004], [7.398, 9.168, 8.467], [1.79, 10.167, 13.36], [6.868, 1.073, 14.124], [2.181, 3.391, 11.924], [3.836, 0.393, 6.235], [2.869, 3.189, 7.466], [1.465, 8.63, 12.928], [0.127, 3.354, 7.769], [1.759, 7.209, 12.153], [7.943, 5.652, 6.187], [7.91, 9.407, 5.367], [10.39, 9.079, 9.962], [6.96, 10.434, 7.546], [1.958, 7.638, 10.557], [5.672, 6.67, 7.83], [6.789, 10.482, 5.926], [5.194, 10.15, 5.685], [2.31, 10.168, 9.761], [3.298, 0.137, 12.829], [5.534, 3.272, 6.592], [9.479, 0.77, 12.706], [0.074, 8.82, 5.89], [6.182, 8.06, 8.526], [6.534, 6.389, 6.499], [7.602, 4.289, 5.314], [2.514, 9.981, 5.984], [3.943, 3.288, 6.236], [4.726, 0.08, 10.476], [9.007, 8.393, 6.092], [4.775, 10.209, 12.07], [3.984, 0.674, 7.841], [2.973, 6.073, 6.404], [8.116, 2.613, 7.217], [3.692, 1.853, 5.482], [9.07, 4.588, 12.204], [1.915, 4.348, 9.503], [9.042, 3.619, 8.065], [3.614, 4.779, 5.582], [7.008, 1.477, 5.281], [3.131, 6.497, 12.596], [8.846, 6.849, 5.54], [0.658, 6.104, 12.537], [5.88, 4.31, 16.946], [8.65, 8.45, 7.691], [5.913, 5.393, 8.798], [3.586, 0.639, 9.428], [4.8, 3.919, 13.073], [8.465, 3.416, 11.224], [2.896, 3.545, 10.529], [5.558, 4.403, 11.741], [9.126, 9.857, 12.102], [4.316, 4.388, 10.664], [7.038, 2.917, 6.051], [7.823, 9.569, 9.942], [1.665, 5.462, 7.156], [5.921, 0.622, 12.841], [0.538, 6.0, 23.294], [6.876, 2.966, 19.123], [2.087, 3.981, 19.143], [8.179, 7.741, 21.286], [5.458, 0.745, 21.481], [0.471, 3.946, 14.136], [8.223, 2.489, 23.24], [1.796, 1.991, 18.933], [0.533, 2.5, 23.299], [5.981, 8.886, 16.134], [10.614, 0.824, 19.223], [7.298, 5.825, 16.604], [10.491, 6.021, 17.752], [0.531, 9.502, 23.301], [6.931, 4.24, 22.867], [2.276, 8.117, 19.304], [8.502, 0.852, 14.026], [3.533, 4.232, 17.908], [1.391, 6.538, 16.102], [7.108, 9.132, 17.858], [8.179, 4.238, 21.282], [8.223, 9.486, 23.246], [5.458, 4.245, 21.477], [1.681, 7.751, 22.872], [0.208, 0.748, 21.483], [5.324, 3.872, 15.05], [2.929, 7.756, 21.285], [6.559, 5.497, 14.722], [6.772, 2.613, 14.526], [8.179, 0.737, 21.287], [5.458, 7.748, 21.479], [8.742, 7.099, 17.231], [3.454, 0.714, 19.098], [0.206, 7.75, 21.485], [4.343, 2.496, 21.766], [6.929, 7.741, 22.87], [0.72, 4.119, 17.706], [0.5, 8.099, 18.063], [1.679, 0.75, 22.875], [8.228, 5.985, 23.24], [9.594, 2.495, 21.769], [8.761, 4.504, 17.168], [5.782, 2.494, 23.294], [2.974, 9.502, 23.245], [9.812, 0.626, 17.47], [4.222, 2.558, 19.696], [9.147, 9.118, 17.674], [1.372, 8.494, 16.185], [8.447, 4.094, 19.177], [3.885, 5.487, 15.066], [1.835, 6.101, 18.927], [5.374, 4.183, 18.931], [2.93, 4.248, 21.281], [2.979, 6.0, 23.236], [2.976, 2.503, 23.243], [9.596, 5.994, 21.768], [1.739, 10.034, 19.222], [6.993, 5.623, 18.886], [4.552, 6.085, 19.638], [9.592, 9.497, 21.772], [6.928, 0.74, 22.872], [9.567, 9.623, 19.637], [5.786, 5.994, 23.291], [4.346, 5.997, 21.763], [10.056, 9.032, 15.876], [0.208, 4.245, 21.483], [9.675, 5.757, 19.597], [4.024, 0.492, 17.281], [1.684, 4.248, 22.87], [4.342, 9.498, 21.77], [5.781, 9.493, 23.298], [2.929, 0.754, 21.288], [4.255, 8.689, 15.164], [6.155, 7.589, 19.27], [4.524, 6.952, 10.373], [7.787, 6.738, 13.124], [6.851, 3.489, 11.39], [9.953, 2.656, 16.025], [3.902, 0.631, 15.27], [6.871, 8.004, 14.67], [3.623, 2.706, 15.019], [1.958, 10.193, 14.982], [9.255, 5.955, 14.373], [4.803, 7.072, 13.851], [2.599, 4.219, 13.728], [5.628, 7.071, 17.122], [3.489, 6.172, 17.02], [4.236, 9.316, 19.68], [9.699, 2.568, 19.699], [6.167, 0.277, 15.359], [3.014, 8.209, 17.506]]}, "run_times": ["melt and quench of 2 cells with the learned potential PET-MAD, 64 runs (163 atoms): 2,283 to 5,986 s each on 4 vCPUs (AMD EPYC, Intel Xeon).", "r²SCAN relaxation in VASP, 127 runs (163 atoms): 1,312 to 5,011 s each on 16 vCPUs (AMD EPYC, Intel Xeon).", "HSE06 single point in VASP, 4 runs (163 atoms): 970 to 1,998 s each on 16 vCPUs (AMD EPYC)."]}